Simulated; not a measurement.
{"formula": "Rb2Cu2TiS4", "space_group": "P4_2/mcm", "property": "effective masses", "method": {"name": "r²SCAN without spin–orbit coupling or phonons, as the bare bands' conductivity masses, averaged over each edge's carriers at 300 K", "program": "The DFT code and BoltzTraP2 26.3.1", "known_error": "In our tests against HSE06 with spin–orbit coupling, r²SCAN's mean masses were 8% off for the electrons of 12 semiconductors and 13% off for the holes of nine, which were mostly too light."}, "notes": ["A carrier's mass is the harmonic mean over directions.", "The distance to the next band is the least at one k-point, among the states within 0.1 eV of the edge.", "The remaining notes are on the crystal's structure and ground state.", "r²SCAN puts Cu's and Ag's filled d levels too high, so such a compound's gap is typically 0.6 to 1.1 eV too narrow, and can close."], "structure": {"cell": {"a": 5.591, "c": 13.294}, "sites": [["Rb", "4i", 0.2611, 0.2611, 0], ["Cu", "4e", 0, 0.5, 0.25], ["Ti", "2b", 0, 0, 0.25], ["S", "8o", 0.2387, 0.2387, 0.3454]], "relaxed_in": "r²SCAN", "starting_structure": "a measured one from the Crystallography Open Database"}, "values": {"electron_mass_mₑ": 1.2, "electron_masses_by_direction_mₑ": {"in the ab plane": 0.99, "along c": 2.6}, "electron_density_of_states_mass_mₑ": 1.2, "effective_density_of_conduction_states_at_300_K_per_cm3": 3.1e+19, "conduction_bottom_at": "Γ", "distance_to_the_next_conduction_band_eV": 0.0, "hole_mass_mₑ": 1.6, "hole_masses_by_direction_mₑ": {"in the ab plane": 1.2, "along c": 3.9}, "hole_density_of_states_mass_mₑ": 2.0, "effective_density_of_valence_states_at_300_K_per_cm3": 7e+19, "valence_top_at": "M", "distance_to_the_next_valence_band_eV": 0.0}, "ground_state": {"method": "r²SCAN", "program": "dft", "energy_above_hull_meV_per_atom": 0, "magnetic_order": "none"}, "run_times": {"this_property": ["r²SCAN single point with band energies (18 atoms, 32 k-points, bands at 24 k-points): 20 s on 4 vCPUs (AMD EPYC).", "r²SCAN single point with band energies, 4 runs (18 atoms, 32 k-points): from 14 s (bands at 164 k-points) to 31 s (bands at 320 k-points) on 16 vCPUs (AMD EPYC), summing to 89 s.", "BoltzTraP2, band interpolation and Boltzmann transport (18 atoms, 12 bands, 276 irreducible k-points): 4 s on 4 vCPUs (AMD EPYC).", "Together these used 25 vCPU-minutes."]}}